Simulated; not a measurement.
{"formula": "Sr2PdAuAs2", "space_group": "P-6m2", "property": "Mössbauer parameters", "of": {"nucleus": "197Au"}, "method": {"name": "r²SCAN", "program": "dft", "known_error": "Those of linear gold(I) were 11 to 38% too small, and those of square-planar gold(III) up to 1.9 mm/s off, most of all where the measured one is near zero."}, "notes": ["Spin–orbit coupling is left out, which can move the gradients at and beside Au. In our tests it moved some heavy elements' by next to nothing, and Bi's in Bi₂Se₃ by over half.", "The line was fitted to shifts from −1.47 to +2.45 mm/s, so one outside that range may be further off."], "structure": {"cell": {"a": 4.375, "c": 8.783}, "sites": [["Sr", "2g", 0, 0, 0.2415], ["Pd", "1c", "1/3", "2/3", 0], ["Au", "1f", "2/3", "1/3", 0.5], ["As", "1d", "1/3", "2/3", 0.5], ["As", "1e", "2/3", "1/3", 0]], "relaxed_in": "r²SCAN", "starting_structure": "a calculated one from the Open Quantum Materials Database"}, "values": {"sites": {"Au": {"isomer_shift_mm_per_s": null, "quadrupole_splitting_mm_per_s": 4.17, "Vzz_1e21_V_per_m2": 39.3, "asymmetry": 0, "Vzz_axis": "along c"}}}, "ground_state": {"method": "r²SCAN", "program": "dft", "energy_above_hull_meV_per_atom": 0, "magnetic_order": "none"}, "notes_on_the_results": {"notes": ["The parameters are for atoms at rest. Velocities are for the γ ray of 77.3 keV. The splitting has the sign of eQVzz, for the ground level's tabulated quadrupole moment Q of +547 mb (Stone, IAEA, INDC(NDS)-0833, 2021).", "At Au the isomer shift comes out as +3.53 mm/s.", "By Löwdin's projections in the DFT code, Au's d orbitals hold 9.63 electrons, and dxy + dx²−y² − (dxz + dyz)/2 − dz² is −0.07, with z along the axis of Vzz. These counts move charge from anions to cations, so they compare only between sites with like neighbours, and to about 0.03 electron. A positive imbalance makes Vzz more positive, but uneven p orbitals, which aren't counted, often outweigh it.", "The isomer shift is against a source in Pt, from the density at the nucleus by a straight line that is fitted to the measured shifts of 12 sites. It misses those by nearly a fifth of their range, so the shift isn't given as a value."]}, "run_times": {"this_property": ["r²SCAN single point with electric field gradients (6 atoms, 3,610 k-points): 56 s on 4 vCPUs (Intel Xeon).", "r²SCAN single point with electric field gradients on a coarser k-mesh as a check (6 atoms, 1,800 k-points): 40 s on 4 vCPUs (Intel Xeon).", "r²SCAN single point (6 atoms, 726 k-points): 22 s on 4 vCPUs (AMD EPYC).", "Together these used 7.9 vCPU-minutes."]}}